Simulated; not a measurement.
{"formula": "Sc4SbPTe2", "space_group": "P2/m", "property": "relaxed structure and formation energy", "method": {"name": "r²SCAN", "program": "dft", "known_error": "On compounds other than oxides and halides in our tests, it missed measured formation enthalpies by 0.06 eV per atom and volumes by 1.6% on average. Its competing phases and elements may have used any of our builds. Put on one zero, their energies agreed within 0.13 meV per atom in nine of ten, but about one magnetic run in fifty ended in another state."}, "notes": ["A learned potential took the relaxation's first steps, and DFT finished it. No distortion of lower symmetry was looked for, except any that an order of spins or orbitals brings, so the crystal may be unstable against one.", "The values with spin–orbit coupling rest on a further run, with no atom moved. All the others leave it out.", "The hull is built from a list of measured and predicted phases of these elements, in the same method. Most of those were relaxed by a learned potential and then loosely by DFT, which in a few left the potential's cell as it was.", "In our tests the cohesive energies of 22 transition metals missed by 0.4 eV per atom on average, and a compound carries its elements' errors in proportion.", "The states at the Fermi level are averaged over about 0.1 eV.", "A label such as Sc1 counts that element's sites, in the structure's order.", "Our list of phases has no other structure of this formula, so none was compared."], "values": {"formation_energy_eV_per_atom": -1.385, "energy_above_hull_meV_per_atom": 57, "cohesive_energy_eV_per_atom": 4.71, "band_gap_eV": 0.0, "states_at_fermi_level_per_eV_per_atom": 0.5, "unenhanced_sommerfeld_coefficient_mJ_per_K2_per_mol_of_atoms": 1.19, "density_g_per_cm3": 5.13, "volume_Å3_per_atom": 23.78, "magnetic_order": "none", "formation_energy_with_spin_orbit_eV_per_atom": -1.381, "band_gap_with_spin_orbit_eV": 0.0, "states_at_fermi_level_with_spin_orbit_per_eV_per_atom": 0.51, "dimensions_of_bonding": 3, "is_polar": false, "nearest_neighbours_Å": {"Sc–P": 2.65, "Sc–Sb": 2.84, "Sc–Te": 2.92}, "neighbours": {"Sc1": "2 P at 2.68 Å, 1 Sb at 2.86 Å, 3 Te (1 at 2.93 and 2 at 3.08 Å) and 1 Sc at 3.55 Å", "Sc2": "1 P at 2.65 Å, 2 Sb at 2.84 Å and 3 Te (2 at 2.92 and 1 at 3.11 Å) [ScPTe₃, with angles of 84, 87, 94 and 178°]", "Sb": "6 Sc (4 at 2.84 and 2 at 2.86 Å) [octahedron, angles 82 to 98°]", "P": "6 Sc (2 at 2.65 and 4 at 2.68 Å)", "Te1": "6 Sc (4 at 3.08 and 2 at 3.11 Å)", "Te2": "6 Sc (4 at 2.92 and 2 at 2.93 Å)"}, "lowest_mixture_of_other_formulas": [{"formula": "Sc2PTe", "space_group": "P6_3/mmc", "share_of_atoms": 0.5, "formation_energy_eV_per_atom": -1.615, "structure_is_by_analogy": true}, {"formula": "Sc2SbTe", "space_group": "P6_3/mmc", "share_of_atoms": 0.5, "formation_energy_eV_per_atom": -1.27, "structure_is_by_analogy": true}], "energy_above_that_mixture_meV_per_atom": 57}, "structure": {"cell": {"a": 7.042, "b": 4.026, "c": 7.101, "beta": 109.08}, "sites": [["Sc", "2m", 0.2809, 0, 0.7867], ["Sc", "2n", 0.2636, 0.5, 0.2231], ["Sb", "1a", 0, 0, 0], ["P", "1e", 0.5, 0.5, 0], ["Te", "1f", 0, 0.5, 0.5], ["Te", "1g", 0.5, 0, 0.5]], "relaxed_in": "r²SCAN", "before_relaxation": {"source": "a calculated one from the Alexandria database", "space_group": "P2/m", "cell": {"a": 7.054, "b": 4.024, "c": 7.108, "beta": 109.03}, "sites": [["Sc", "2m", 0.282, 0, 0.7873], ["Sc", "2n", 0.265, 0.5, 0.2232], ["Sb", "1a", 0, 0, 0], ["P", "1e", 0.5, 0.5, 0], ["Te", "1f", 0, 0.5, 0.5], ["Te", "1g", 0.5, 0, 0.5]]}}, "notes_on_the_results": {"notes": ["Through its 2 P and 3 Te, Sc1 shares edges with 8 Sc, and corners with 9 Sc (Sc–P/Te–Sc 88 to 180°). Through its 1 P and 3 Te, Sc2 shares edges with 5 Sc, and corners with 10 Sc (Sc–P/Te–Sc 87 to 180°). That count leaves out Sb.", "The formation energy is relative to hcp Sc (ferromagnetic in r²SCAN, unlike the real metal; the moments lower that metal by about 40 meV per Sc atom), rhombohedral Sb, black P (measured enthalpies usually start from red P or else from white P, which lies higher) and trigonal Te.", "No lower state came from starting with parallel or opposed spins."]}, "run_times": {"relaxation_and_ground_state": ["The learned potential PET-MAD, first guess at the structure, which DFT may not use (8 atoms): 18 s on 4 vCPUs (AMD EPYC).", "r²SCAN single point, 8 runs (8 atoms): from 10 s (168 k-points, light settings) to 22 s (168 k-points, spin-polarised, light settings) on 4 vCPUs (AMD EPYC), summing to 2.1 min.", "r²SCAN single point, 3 runs: from 8 s to 9 s (both of those: 16 atoms, 84 k-points, spin-polarised, light settings) on 16 vCPUs (AMD EPYC), summing to 26 s.", "r²SCAN relaxation (8 atoms, 224 k-points, 4 steps): 9 s on 16 vCPUs (AMD EPYC).", "r²SCAN single point with band energies (8 atoms, 240 k-points, bands at 298 k-points): 14 s on 16 vCPUs (AMD EPYC).", "r²SCAN single point with density of states (8 atoms, 96 k-points, 768-point k-mesh for the density of states): 9 s on 16 vCPUs (AMD EPYC).", "r²SCAN+SOC single point with density of states (8 atoms, 96 k-points, 768-point k-mesh for the density of states): 32 s on 16 vCPUs (AMD EPYC).", "Together these used 34 vCPU-minutes."]}}